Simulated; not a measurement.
{"formula": "La2Al7", "space_group": "P-3m1", "property": "Bader charges", "method": {"name": "r²SCAN, with Bader's analysis of the density", "program": "our DFT code", "known_error": "In our tests on over 100 crystals, our DFT code's and VASP's mean charges of an element differed by 0.01 e in the median, and by about 0.3 e at most, in perchlorates, where our DFT code's match a calculation with all the electrons."}, "notes": ["Sites are numbered by element in the order of the structure's list, and are given only where an element's atoms differ by 0.05 e or more.", "A Bader charge is not an oxidation state: in a salt it's usually smaller, and in an alloy it also counts how the atoms share the space.", "Our own script averages the atoms' charges, and gives any maximum of the density on a bond between two like atoms of a non-metal or metalloid to those atoms.", "Electrons between the atoms, as in an electride, count as an atom's unless the density has a maximum there."], "values": {"mean_charges_e": {"La": 1.2, "Al": -0.34}, "charges_of_unlike_sites_e": {"Al1": 0.02, "Al2": -0.4}, "mean_basin_volumes_Å3": {"La": 23.4, "Al": 20.6}}, "structure": {"cell": {"a": 6.05, "c": 6.017}, "sites": [["La", "2d", "1/3", "2/3", 0.1407], ["Al", "1a", 0, 0, 0], ["Al", "6i", 0.1769, 0.8231, 0.6628]], "relaxed_in": "r²SCAN", "starting_structure": "a calculated one from the Open Quantum Materials Database"}, "ground_state": {"method": "r²SCAN", "program": "our DFT code", "energy_above_hull_meV_per_atom": 33, "magnetic_order": "none"}, "run_times": {"this_property": ["Our DFT code, r²SCAN single point with Bader charges (9 atoms, 8×8×8 k-mesh): 24 s on 4 vCPUs (AMD EPYC)."]}}